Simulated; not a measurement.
{"formula": "Ba2Pd4As3P", "space_group": "P-4m2", "property": "electric field gradients and quadrupole couplings", "method": {"name": "r²SCAN", "program": "dft", "known_error": "In our tests on 74 crystals, 83 quadrupole couplings of various elements lay typically 10% from the measured ones, and within 25% four times in five, though small ones can be far off."}, "notes": ["The gradients are for atoms at rest. Vzz is the tensor's principal value of largest size. A coupling is the size of eQVzz/h, for the isotope's tabulated quadrupole moment Q (Stone, IAEA, INDC(NDS)-0833, 2021). A site's number counts its element's sites in the structure's order."], "caution": "Some of these results are doubtful; see the notes after them.", "values": {"sites": {"Ba": {"Vzz_1e21_V_per_m2": -1.5, "asymmetry": 0.05, "isotope": "137Ba", "quadrupole_coupling_size_MHz": 8.56, "highest_NQR_line_MHz": 4.28}, "Pd1": {"Vzz_1e21_V_per_m2": null}, "Pd2": {"Vzz_1e21_V_per_m2": null}, "Pd3": {"Vzz_1e21_V_per_m2": null}, "As1": {"Vzz_1e21_V_per_m2": -15.8, "asymmetry": 0.0, "Vzz_axis": "along c", "isotope": "75As", "quadrupole_coupling_size_MHz": 119, "highest_NQR_line_MHz": 59.4}, "As2": {"Vzz_1e21_V_per_m2": 4.98, "asymmetry": 0.12, "Vzz_axis": "along c (towards a neighbouring Pd)", "isotope": "75As", "quadrupole_coupling_size_MHz": 37.5, "highest_NQR_line_MHz": 18.8}, "P": {"Vzz_1e21_V_per_m2": -5.76, "asymmetry": 0.0}}}, "structure": {"cell": {"a": 4.523, "c": 10.165}, "sites": [["Ba", "2g", 0, 0.5, 0.2545], ["Pd", "1a", 0, 0, 0], ["Pd", "1b", 0.5, 0.5, 0], ["Pd", "2g", 0, 0.5, 0.6064], ["As", "1c", 0.5, 0.5, 0.5], ["As", "2g", 0, 0.5, 0.874], ["P", "1d", 0, 0, 0.5]], "relaxed_in": "r²SCAN", "starting_structure": "a calculated one from the Alexandria database"}, "ground_state": {"method": "r²SCAN", "program": "dft", "energy_above_hull_meV_per_atom": 34, "magnetic_order": "none"}, "notes_on_the_results": {"notes": ["In 10²¹ V/m², Vzz comes out as +2.62 (asymmetry 0.00) at Pd1, +2.32 (asymmetry 0.00) at Pd2 and +0.46 (asymmetry 0.97) at Pd3. That isn't given as a value, since it's what is left of large parts that cancel, on which our codes have disagreed.", "By Löwdin's projections, As1's p orbital along the axis of Vzz holds 1.31 electrons, and the two across it 1.08 each on average; As2's p orbital along the axis of Vzz holds 1.18 electrons, and the two across it 1.23 each on average. These counts move charge from anions to cations, so they compare only between sites with like neighbours, and to about 0.03 electron. In our tests such counts followed large changes of a gradient, but not always those of about 10%.", "At Ba and P, a coarser mesh of k-points may change the gradient by up to a quarter, or by 0.04 × 10²¹ V/m² where it is small.", "Where the asymmetry is near 1, Vzz's sign and axis say little."]}, "run_times": {"this_property": ["r²SCAN single point with electric field gradients, 2 runs (10 atoms): 20 s (968 k-points) and 30 s (1,960 k-points) on 16 vCPUs (AMD EPYC).", "r²SCAN single point (10 atoms, 432 k-points): 48 s on 4 vCPUs (AMD EPYC).", "Together these used 17 vCPU-minutes."]}}